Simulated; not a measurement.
{"series": "A free film of a compound in the phase monoclinic (P2₁/c) with (001) faces, 6 layers of cations thick, at its crystal's own lattice, with 1 × (HCl taken up) on each face of the cell", "what_changes": "the compound", "about": "These values are gathered from the members' own records, and the series may have further members that aren't given here. A pair of members is compared in the methods that have both. The methods disagree on it if two put it in opposite orders, each by more than any stated margin, and it's otherwise too close to tell if one is within that margin. Signs are counted likewise. A percentage is null where the mean size is within the margin. Agreement between methods doesn't show that they're right.", "quantities": [{"quantity": "the mean surface energy of its two faces, against free HCl at 0 K, in J/m²", "methods_and_checks": ["Single points, in VASP unless another code is named, on r²SCAN+rVV10 structures that the learned potential PET-MAD searched, at 0 K with static nuclei. One-shot HSE06 is HSE06's energy and levels on r²SCAN+rVV10's orbitals, without self-consistency. It hasn't been checked against measurements. A search with twice the effort, from another seed, found a lower form, by over 0.02 J/m², in 3 of 34 films with an ending or moved ions that keep their phase. The largest gain was 0.09 J/m², or 8% of their mean surface energy. The records give the forms so found, but a film with no such start may have missed as much."], "members": [{"member": "HfO2", "r²SCAN+rVV10": 0.655, "r²SCAN": 0.527, "PBEsol": 0.503, "LDA": 0.532, "one-shot HSE06": 0.462, "HSE06": 0.459}, {"member": "ZrO2", "r²SCAN+rVV10": 0.546, "r²SCAN": 0.435, "PBEsol": 0.427, "LDA": 0.447, "one-shot HSE06": 0.398, "HSE06": 0.398}, {"member": "Hf0.5Zr0.5O2", "r²SCAN+rVV10": 0.595, "r²SCAN": 0.474, "PBEsol": 0.462, "LDA": 0.489, "one-shot HSE06": 0.425, "HSE06": 0.424}], "agreement": {"margin": 0.02, "all methods": {"on_each_member's_sign": {"agree": 3, "disagree": 0}, "on_each_pair's_order": {"agree": 3, "disagree": 0}}, "r²SCAN against r²SCAN+rVV10": {"on_each_member's_sign": {"agree": 3, "disagree": 0}, "on_each_pair's_order": {"agree": 3, "disagree": 0}, "mean_difference": -0.12, "mean_absolute_difference_as_percent_of_the_mean_size": 20.0, "mean_absolute_difference_in_changes_between_members_as_percent_of_their_mean_size": 15.6}, "PBEsol against r²SCAN+rVV10": {"on_each_member's_sign": {"agree": 3, "disagree": 0}, "on_each_pair's_order": {"agree": 3, "disagree": 0}, "mean_difference": -0.135, "mean_absolute_difference_as_percent_of_the_mean_size": 22.5, "mean_absolute_difference_in_changes_between_members_as_percent_of_their_mean_size": 30.3}, "LDA against r²SCAN+rVV10": {"on_each_member's_sign": {"agree": 3, "disagree": 0}, "on_each_pair's_order": {"agree": 3, "disagree": 0}, "mean_difference": -0.109, "mean_absolute_difference_as_percent_of_the_mean_size": 18.3, "mean_absolute_difference_in_changes_between_members_as_percent_of_their_mean_size": 22.0}, "one-shot HSE06 against r²SCAN+rVV10": {"on_each_member's_sign": {"agree": 3, "disagree": 0}, "on_each_pair's_order": {"agree": 3, "disagree": 0}, "mean_difference": -0.17, "mean_absolute_difference_as_percent_of_the_mean_size": 28.5, "mean_absolute_difference_in_changes_between_members_as_percent_of_their_mean_size": 41.3}, "HSE06 against r²SCAN+rVV10": {"on_each_member's_sign": {"agree": 3, "disagree": 0}, "on_each_pair's_order": {"agree": 3, "disagree": 0}, "mean_difference": -0.172, "mean_absolute_difference_as_percent_of_the_mean_size": 28.7, "mean_absolute_difference_in_changes_between_members_as_percent_of_their_mean_size": 44.0}}}, {"quantity": "the film's energy over the compound's usual crystal, against free HCl at 0 K, in meV per cation", "methods_and_checks": ["Single points, in VASP unless another code is named, on r²SCAN+rVV10 structures that the learned potential PET-MAD searched, at 0 K with static nuclei. One-shot HSE06 is HSE06's energy and levels on r²SCAN+rVV10's orbitals, without self-consistency. It hasn't been checked against measurements. A search with twice the effort, from another seed, found a lower form, by over 0.02 J/m², in 3 of 34 films with an ending or moved ions that keep their phase. The largest gain was 0.09 J/m², or 8% of their mean surface energy. The records give the forms so found, but a film with no such start may have missed as much."], "members": [{"member": "HfO2", "r²SCAN+rVV10": 179.6, "r²SCAN": 144.4, "PBEsol": 138.0, "LDA": 145.9, "one-shot HSE06": 126.7, "HSE06": 125.8}, {"member": "ZrO2", "r²SCAN+rVV10": 152.4, "r²SCAN": 121.5, "PBEsol": 119.2, "LDA": 124.8, "one-shot HSE06": 111.0, "HSE06": 111.2}, {"member": "Hf0.5Zr0.5O2", "r²SCAN+rVV10": 165.0, "r²SCAN": 131.6, "PBEsol": 127.9, "LDA": 135.6, "one-shot HSE06": 117.8, "HSE06": 117.5}], "agreement": {"margin": 3.0, "all methods": {"on_each_member's_sign": {"agree": 3, "disagree": 0}, "on_each_pair's_order": {"agree": 3, "disagree": 0}}, "r²SCAN against r²SCAN+rVV10": {"on_each_member's_sign": {"agree": 3, "disagree": 0}, "on_each_pair's_order": {"agree": 3, "disagree": 0}, "mean_difference": -33.2, "mean_absolute_difference_as_percent_of_the_mean_size": 20.0, "mean_absolute_difference_in_changes_between_members_as_percent_of_their_mean_size": 15.8}, "PBEsol against r²SCAN+rVV10": {"on_each_member's_sign": {"agree": 3, "disagree": 0}, "on_each_pair's_order": {"agree": 3, "disagree": 0}, "mean_difference": -37.3, "mean_absolute_difference_as_percent_of_the_mean_size": 22.5, "mean_absolute_difference_in_changes_between_members_as_percent_of_their_mean_size": 30.9}, "LDA against r²SCAN+rVV10": {"on_each_member's_sign": {"agree": 3, "disagree": 0}, "on_each_pair's_order": {"agree": 3, "disagree": 0}, "mean_difference": -30.2, "mean_absolute_difference_as_percent_of_the_mean_size": 18.2, "mean_absolute_difference_in_changes_between_members_as_percent_of_their_mean_size": 22.4}, "one-shot HSE06 against r²SCAN+rVV10": {"on_each_member's_sign": {"agree": 3, "disagree": 0}, "on_each_pair's_order": {"agree": 3, "disagree": 0}, "mean_difference": -47.2, "mean_absolute_difference_as_percent_of_the_mean_size": 28.5, "mean_absolute_difference_in_changes_between_members_as_percent_of_their_mean_size": 42.3}, "HSE06 against r²SCAN+rVV10": {"on_each_member's_sign": {"agree": 3, "disagree": 0}, "on_each_pair's_order": {"agree": 3, "disagree": 0}, "mean_difference": -47.5, "mean_absolute_difference_as_percent_of_the_mean_size": 28.7, "mean_absolute_difference_in_changes_between_members_as_percent_of_their_mean_size": 46.3}}}, {"quantity": "the film's gap, in eV", "methods_and_checks": ["Single points, in VASP unless another code is named, on r²SCAN+rVV10 structures that the learned potential PET-MAD searched, at 0 K with static nuclei. One-shot HSE06 is HSE06's energy and levels on r²SCAN+rVV10's orbitals, without self-consistency. The crystals' ionisation energies in HSE06, one-shot or self-consistent, against 9 from photoemission on oxides and GaN: 7% off on average (our mark is 10%), and 3 are too large in size; the changes between them are 71% off (mark 50%), and 24 of 27 go the right way. This missed our marks. A search with twice the effort, from another seed, found a lower form, by over 0.02 J/m², in 3 of 34 films with an ending or moved ions that keep their phase. The largest gain was 0.09 J/m², or 8% of their mean surface energy. The records give the forms so found, but a film with no such start may have missed as much. With hydrogen on the faces, the levels depend on which of several nearly tied arrangements is lowest. In 33 of our first 94 watered films with several forms, those within 0.1 eV of each other differed by over 0.5 eV in the vacuum's step, and by up to 1.9 eV, or 30% of an ionisation energy. One-shot gaps are wider than self-consistent ones by 10% in TiO2, 32% in CeO2, and within 5% of them in our other compounds that had both."], "members": [{"member": "HfO2", "r²SCAN+rVV10": 4.29, "one-shot HSE06": 5.48, "HSE06": 5.34}, {"member": "ZrO2", "r²SCAN+rVV10": 3.9, "one-shot HSE06": 5.07, "HSE06": 4.95}, {"member": "Hf0.5Zr0.5O2", "r²SCAN+rVV10": 3.96, "one-shot HSE06": 5.13, "HSE06": 4.99}], "agreement": {"margin": 0.05, "all methods": {"on_each_member's_sign": {"agree": 3, "disagree": 0}, "on_each_pair's_order": {"agree": 2, "disagree": 0, "too_close_to_tell": 1}}, "one-shot HSE06 against r²SCAN+rVV10": {"on_each_member's_sign": {"agree": 3, "disagree": 0}, "on_each_pair's_order": {"agree": 3, "disagree": 0}, "mean_difference": 1.18, "mean_absolute_difference_as_percent_of_the_mean_size": 29.1, "mean_absolute_difference_in_changes_between_members_as_percent_of_their_mean_size": 5.1}, "HSE06 against r²SCAN+rVV10": {"on_each_member's_sign": {"agree": 3, "disagree": 0}, "on_each_pair's_order": {"agree": 2, "disagree": 0, "too_close_to_tell": 1}, "mean_difference": 1.04, "mean_absolute_difference_as_percent_of_the_mean_size": 25.8, "mean_absolute_difference_in_changes_between_members_as_percent_of_their_mean_size": 5.1}}}, {"quantity": "the crystal's ionisation energy through the film's faces, as their mean, in eV", "methods_and_checks": ["Single points, in VASP unless another code is named, on r²SCAN+rVV10 structures that the learned potential PET-MAD searched, at 0 K with static nuclei. One-shot HSE06 is HSE06's energy and levels on r²SCAN+rVV10's orbitals, without self-consistency. The crystals' ionisation energies in HSE06, one-shot or self-consistent, against 9 from photoemission on oxides and GaN: 7% off on average (our mark is 10%), and 3 are too large in size; the changes between them are 71% off (mark 50%), and 24 of 27 go the right way. This missed our marks. A search with twice the effort, from another seed, found a lower form, by over 0.02 J/m², in 3 of 34 films with an ending or moved ions that keep their phase. The largest gain was 0.09 J/m², or 8% of their mean surface energy. The records give the forms so found, but a film with no such start may have missed as much. With hydrogen on the faces, the levels depend on which of several nearly tied arrangements is lowest. In 33 of our first 94 watered films with several forms, those within 0.1 eV of each other differed by over 0.5 eV in the vacuum's step, and by up to 1.9 eV, or 30% of an ionisation energy. One-shot gaps are wider than self-consistent ones by 10% in TiO2, 32% in CeO2, and within 5% of them in our other compounds that had both."], "members": [{"member": "HfO2", "r²SCAN+rVV10": 7.9, "one-shot HSE06": 8.64, "HSE06": 8.65}, {"member": "ZrO2", "r²SCAN+rVV10": 7.64, "one-shot HSE06": 8.37, "HSE06": 8.36}, {"member": "Hf0.5Zr0.5O2", "r²SCAN+rVV10": 7.79, "one-shot HSE06": 8.53, "HSE06": 8.52}], "agreement": {"margin": 0.05, "all methods": {"on_each_member's_sign": {"agree": 3, "disagree": 0}, "on_each_pair's_order": {"agree": 3, "disagree": 0}}, "one-shot HSE06 against r²SCAN+rVV10": {"on_each_member's_sign": {"agree": 3, "disagree": 0}, "on_each_pair's_order": {"agree": 3, "disagree": 0}, "mean_difference": 0.737, "mean_absolute_difference_as_percent_of_the_mean_size": 9.5, "mean_absolute_difference_in_changes_between_members_as_percent_of_their_mean_size": 3.8}, "HSE06 against r²SCAN+rVV10": {"on_each_member's_sign": {"agree": 3, "disagree": 0}, "on_each_pair's_order": {"agree": 3, "disagree": 0}, "mean_difference": 0.733, "mean_absolute_difference_as_percent_of_the_mean_size": 9.4, "mean_absolute_difference_in_changes_between_members_as_percent_of_their_mean_size": 11.5}}}, {"quantity": "the energy of the change from the bare film, against free HCl at 0 K, in eV for each (HCl taken up)", "methods_and_checks": ["Single points, in VASP unless another code is named, on r²SCAN+rVV10 structures that the learned potential PET-MAD searched, at 0 K with static nuclei. One-shot HSE06 is HSE06's energy and levels on r²SCAN+rVV10's orbitals, without self-consistency. It hasn't been checked against measurements. A search with twice the effort, from another seed, found a lower form, by over 0.02 J/m², in 3 of 34 films with an ending or moved ions that keep their phase. The largest gain was 0.09 J/m², or 8% of their mean surface energy. The records give the forms so found, but a film with no such start may have missed as much."], "members": [{"member": "HfO2", "r²SCAN+rVV10": -2.268, "r²SCAN": -2.042, "PBEsol": -1.968, "LDA": -2.396, "one-shot HSE06": -1.9, "HSE06": -1.898}, {"member": "ZrO2", "r²SCAN+rVV10": -2.144, "r²SCAN": -1.918, "PBEsol": -1.877, "LDA": -2.333, "one-shot HSE06": -1.807, "HSE06": -1.806}, {"member": "Hf0.5Zr0.5O2", "r²SCAN+rVV10": -2.208, "r²SCAN": -1.985, "PBEsol": -1.922, "LDA": -2.353, "one-shot HSE06": -1.856, "HSE06": -1.854}], "agreement": {"margin": 0.03, "all methods": {"on_each_member's_sign": {"agree": 3, "disagree": 0}, "on_each_pair's_order": {"agree": 2, "disagree": 0, "too_close_to_tell": 1}}, "r²SCAN against r²SCAN+rVV10": {"on_each_member's_sign": {"agree": 3, "disagree": 0}, "on_each_pair's_order": {"agree": 3, "disagree": 0}, "mean_difference": 0.225, "mean_absolute_difference_as_percent_of_the_mean_size": 10.2, "mean_absolute_difference_in_changes_between_members_as_percent_of_their_mean_size": 2.4}, "PBEsol against r²SCAN+rVV10": {"on_each_member's_sign": {"agree": 3, "disagree": 0}, "on_each_pair's_order": {"agree": 3, "disagree": 0}, "mean_difference": 0.284, "mean_absolute_difference_as_percent_of_the_mean_size": 12.9, "mean_absolute_difference_in_changes_between_members_as_percent_of_their_mean_size": 26.6}, "LDA against r²SCAN+rVV10": {"on_each_member's_sign": {"agree": 3, "disagree": 0}, "on_each_pair's_order": {"agree": 2, "disagree": 0, "too_close_to_tell": 1}, "mean_difference": -0.154, "mean_absolute_difference_as_percent_of_the_mean_size": 7.0, "mean_absolute_difference_in_changes_between_members_as_percent_of_their_mean_size": 49.2}, "one-shot HSE06 against r²SCAN+rVV10": {"on_each_member's_sign": {"agree": 3, "disagree": 0}, "on_each_pair's_order": {"agree": 3, "disagree": 0}, "mean_difference": 0.352, "mean_absolute_difference_as_percent_of_the_mean_size": 16.0, "mean_absolute_difference_in_changes_between_members_as_percent_of_their_mean_size": 25.0}, "HSE06 against r²SCAN+rVV10": {"on_each_member's_sign": {"agree": 3, "disagree": 0}, "on_each_pair's_order": {"agree": 3, "disagree": 0}, "mean_difference": 0.354, "mean_absolute_difference_as_percent_of_the_mean_size": 16.0, "mean_absolute_difference_in_changes_between_members_as_percent_of_their_mean_size": 25.8}}}, {"quantity": "the mean surface stress, in N/m", "methods_and_checks": ["Single points, in VASP unless another code is named, on r²SCAN+rVV10 structures that the learned potential PET-MAD searched, at 0 K with static nuclei. One-shot HSE06 is HSE06's energy and levels on r²SCAN+rVV10's orbitals, without self-consistency. It hasn't been checked against measurements. A search with twice the effort, from another seed, found a lower form, by over 0.02 J/m², in 3 of 34 films with an ending or moved ions that keep their phase. The largest gain was 0.09 J/m², or 8% of their mean surface energy. The records give the forms so found, but a film with no such start may have missed as much."], "members": [{"member": "HfO2", "r²SCAN+rVV10": -0.3}, {"member": "ZrO2", "r²SCAN+rVV10": -0.46}, {"member": "Hf0.5Zr0.5O2", "r²SCAN+rVV10": -0.31}]}]}